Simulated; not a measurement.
{"formula": "NaCr5S8", "space_group": "Cm", "property": "relaxed structure and formation energy", "method": {"name": "r²SCAN", "program": "dft", "known_error": "On compounds other than oxides and halides in our tests, it missed measured formation enthalpies by 0.06 eV per atom and volumes by 1.6% on average. Its competing phases and elements may have used any of our builds. Put on one zero, their energies agreed within 0.13 meV per atom in nine of ten, but about one magnetic run in fifty ended in another state."}, "notes": ["A learned potential took the relaxation's first steps, and DFT finished it. No distortion of lower symmetry was looked for, except any that an order of spins or orbitals brings, so the crystal may be unstable against one.", "The hull is built from a list of measured and predicted phases of these elements, in the same method. Most of those were relaxed by a learned potential and then loosely by DFT, which in a few left the potential's cell as it was.", "In our tests the cohesive energies of 22 transition metals missed by 0.4 eV per atom on average, and a compound carries its elements' errors in proportion.", "A label such as Cr1 counts that element's sites, in the structure's order.", "The formation energy is relative to bcc Na, antiferromagnetic bcc Cr and orthorhombic S₈.", "Its gap is called direct or indirect in the zone of the magnetic cell, which is twice as large as the crystal's primitive cell and folds its bands.", "r²SCAN can choose the wrong magnetic order, or give one to a crystal that really has none."], "caution": "Some of these results are doubtful; see the notes after them.", "structure": {"cell": {"a": 18.006, "b": 3.479, "c": 8.574, "beta": 106.14}, "sites": [["Na", "2a", 0, 0, 0], ["Cr", "2a", 0.1202, 0, 0.475], ["Cr", "2a", 0.1695, 0, 0.8346], ["Cr", "2a", 0.4657, 0, 0.5007], ["Cr", "2a", 0.7595, 0, 0.1724], ["Cr", "2a", 0.8075, 0, 0.5329], ["S", "2a", 0.0402, 0, 0.6543], ["S", "2a", 0.226, 0, 0.3511], ["S", "2a", 0.2926, 0, 0.0187], ["S", "2a", 0.3839, 0, 0.6837], ["S", "2a", 0.5466, 0, 0.3164], ["S", "2a", 0.6347, 0, 0.9887], ["S", "2a", 0.7017, 0, 0.6579], ["S", "2a", 0.8876, 0, 0.3553]], "relaxed_in": "r²SCAN", "before_relaxation": {"source": "a calculated one from the Alexandria database", "space_group": "Cm", "cell": {"a": 18.195, "b": 3.482, "c": 8.573, "beta": 106.73}, "sites": [["Na", "2a", 0, 0, 0], ["Cr", "2a", 0.1206, 0, 0.4698], ["Cr", "2a", 0.1676, 0, 0.8384], ["Cr", "2a", 0.4634, 0, 0.5033], ["Cr", "2a", 0.7598, 0, 0.1737], ["Cr", "2a", 0.8089, 0, 0.5453], ["S", "2a", 0.0418, 0, 0.6482], ["S", "2a", 0.2276, 0, 0.3566], ["S", "2a", 0.291, 0, 0.0208], ["S", "2a", 0.3865, 0, 0.6933], ["S", "2a", 0.544, 0, 0.3192], ["S", "2a", 0.6342, 0, 0.9917], ["S", "2a", 0.7014, 0, 0.661], ["S", "2a", 0.8847, 0, 0.3617]]}}, "values": {"formation_energy_eV_per_atom": -1.096, "energy_above_hull_meV_per_atom": 12, "cohesive_energy_eV_per_atom": 4.11, "band_gap_eV": 1.39, "gap_is_direct": false, "least_direct_gap_eV": 1.49, "density_g_per_cm3": 3.47, "volume_Å3_per_atom": 18.43, "magnetic_order": "antiferromagnetic", "kind_of_order_is_decided_in_this_method": true, "net_moment_μB_per_formula_unit": 0.0, "dimensions_of_bonding": 3, "is_polar": true, "nearest_neighbours_Å": {"Cr–S": 2.34, "Na–S": 3.01}, "neighbours": {"Na": "7 S at 3.01 to 3.41 Å", "Cr1, Cr2, Cr4 and Cr5": "6 S at 2.34 to 2.52 Å and 1 Cr at 2.96 to 2.97 Å [CrS₆ octahedron, angles 83 to 100°]", "Cr3": "6 S (4 at 2.36 and 2 at 2.43 Å) [CrS₆ octahedron, angles 85 to 95°]", "S1": "4 Cr (2 at 2.36, 1 at 2.38 and 1 at 2.41 Å) and 1 Na at 3.24 Å", "S2 and S7": "5 Cr at 2.43 to 2.52 Å", "S3": "3 Cr (1 at 2.34 and 2 at 2.36 Å)", "S4 and S5": "3 Cr at 2.37 to 2.43 Å and 2 Na at 3.13 to 3.41 Å", "S6": "3 Cr (1 at 2.36 and 2 at 2.37 Å) and 2 Na at 3.01 Å", "S8": "4 Cr (2 at 2.36, 1 at 2.37 and 1 at 2.40 Å)"}, "shortest_distances_of_other_pairs_Å": {"Na–Na": 3.48, "Na–Cr": 3.71}, "lowest_mixture_of_other_formulas": [{"formula": "Cr2S3", "space_group": "R-3", "share_of_atoms": 0.714, "formation_energy_eV_per_atom": -1.044, "structure_is_from": "the Materials Project"}, {"formula": "NaCrS2", "space_group": "R-3m", "share_of_atoms": 0.286, "formation_energy_eV_per_atom": -1.269, "structure_is_from": "the Materials Project"}], "energy_above_that_mixture_meV_per_atom": 12}, "notes_on_the_results": {"notes": ["Through its 7 S, Na shares faces with 2 Na and 1 Cr, edges with 4 Cr, and corners with 11 Cr. Through its 6 S, each Cr shares faces with 0 to 1 Na and 0 to 1 Cr, edges with 0 to 2 Na and 4 to 6 Cr, and corners with 2 to 3 Na and 4 to 6 Cr (Cr–S–Cr 128 to 132°).", "Another structure of this formula, one built by analogy with a form of KCr₅S₈, in space group C2/m, lies 2 meV per atom above the crystal, which counts as a tie, and its volume is about 2% smaller.", "Without a U, the gap in r²SCAN of a compound with moments on an open d shell can be several times too narrow."]}, "run_times": {"relaxation_and_ground_state": ["The learned potential PET-OMat, first guess at the structure, which DFT may not use (14 atoms): 7 s on 4 vCPUs (AMD EPYC).", "r²SCAN single point, 2 runs (14 atoms): 7 s (80 k-points, light settings) and 14 s (60 k-points, spin-polarised) on 4 vCPUs (AMD EPYC).", "r²SCAN single point, 52 runs (spin-polarised): from 4 s (14 atoms, 80 k-points, light settings) to 2.3 min (56 atoms, 48 k-points, light settings) on 16 vCPUs, summing to 12 min.", "r²SCAN relaxation, 6 runs (spin-polarised): from 14 s (14 atoms, 90 k-points, 7 steps) to 45 s (28 atoms, 40 k-points, 6 steps) on 16 vCPUs, summing to 2.8 min.", "r²SCAN single point with band energies, 3 runs (28 atoms, 96 k-points, spin-polarised): from 26 s (bands at 34 k-points) to 1.8 min (bands at 42 k-points) on 16 vCPUs, summing to 3.4 min.", "Together these used 4.8 vCPU-hours."]}}